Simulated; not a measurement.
{"formula": "Cs2HgB9Se9", "space_group": "P-1", "property": "relaxed structure and formation energy", "method": {"name": "r²SCAN", "program": "dft", "known_error": "On compounds other than oxides and halides in our tests, it missed measured formation enthalpies by 0.06 eV per atom and volumes by 1.6% on average. Its competing phases and elements may have used any of our builds. Put on one zero, their energies agreed within 0.13 meV per atom in nine of ten, but about one magnetic run in fifty ended in another state."}, "notes": ["A learned potential took the relaxation's first steps, and DFT finished it. No distortion of lower symmetry was looked for, except any that an order of spins or orbitals brings, so the crystal may be unstable against one.", "The values with spin–orbit coupling rest on a further run, with no atom moved. All the others leave it out.", "The hull is built from a list of measured and predicted phases of these elements, in the same method. Most of those were relaxed by a learned potential and then loosely by DFT, which in a few left the potential's cell as it was.", "A label such as Cs1 counts that element's sites, in the structure's order.", "Our list of phases has no other structure of this formula, so none was compared.", "The gap in r²SCAN is typically 20 to 30% too narrow, by our tests."], "caution": "Some of these results are doubtful; see the notes after them.", "structure": {"cell": {"a": 10.106, "b": 10.971, "c": 11.26, "alpha": 101.94, "beta": 90.06, "gamma": 116.28}, "sites": [["Cs", "2i", 0.1824, 0.3475, 0.0186], ["Cs", "2i", 0.2074, 0.8319, 0.496], ["Hg", "2i", 0.3251, 0.3132, 0.5841], ["B", "2i", 0.255, 0.0906, 0.2813], ["B", "2i", 0.2561, 0.5838, 0.7906], ["B", "2i", 0.3406, 0.8773, 0.9134], ["B", "2i", 0.3405, 0.0069, 0.0387], ["B", "2i", 0.3835, 0.8738, 0.0655], ["B", "2i", 0.4214, 0.0562, 0.9046], ["B", "2i", 0.4378, 0.7285, 0.2372], ["B", "2i", 0.4874, 0.0475, 0.1494], ["B", "2i", 0.4875, 0.8397, 0.9491], ["Se", "2i", 0.1357, 0.128, 0.4032], ["Se", "2i", 0.1383, 0.3959, 0.6962], ["Se", "2i", 0.1666, 0.0247, 0.1104], ["Se", "2i", 0.1682, 0.7143, 0.8069], ["Se", "2i", 0.2656, 0.7257, 0.1543], ["Se", "2i", 0.3598, 0.1431, 0.7889], ["Se", "2i", 0.4011, 0.6034, 0.345], ["Se", "2i", 0.4506, 0.1064, 0.3216], ["Se", "2i", 0.4502, 0.6434, 0.8763]], "relaxed_in": "r²SCAN", "before_relaxation": {"source": "a measured one from the Crystallography Open Database", "space_group": "P-1", "cell": {"a": 9.86, "b": 10.74, "c": 11.078, "alpha": 99.94, "beta": 90.81, "gamma": 115.97}, "sites": [["Cs", "2i", 0.1761, 0.3451, 0.0151], ["Cs", "2i", 0.2043, 0.8262, 0.4985], ["Hg", "2i", 0.3277, 0.3258, 0.5736], ["B", "2i", 0.2529, 0.0928, 0.2811], ["B", "2i", 0.2546, 0.5879, 0.786], ["B", "2i", 0.3359, 0.8781, 0.913], ["B", "2i", 0.3372, 0.0068, 0.0385], ["B", "2i", 0.3795, 0.8697, 0.0676], ["B", "2i", 0.4207, 0.0614, 0.9022], ["B", "2i", 0.4343, 0.7181, 0.2429], ["B", "2i", 0.485, 0.0427, 0.1499], ["B", "2i", 0.4874, 0.8388, 0.9493], ["Se", "2i", 0.1343, 0.1367, 0.4017], ["Se", "2i", 0.1388, 0.4042, 0.6856], ["Se", "2i", 0.1592, 0.0243, 0.1102], ["Se", "2i", 0.1622, 0.7176, 0.8065], ["Se", "2i", 0.2587, 0.7181, 0.1579], ["Se", "2i", 0.3585, 0.1519, 0.7833], ["Se", "2i", 0.3959, 0.5907, 0.3557], ["Se", "2i", 0.4491, 0.1013, 0.3234], ["Se", "2i", 0.4504, 0.6411, 0.8768]]}}, "values": {"formation_energy_eV_per_atom": -0.537, "energy_above_hull_meV_per_atom": 0, "cohesive_energy_eV_per_atom": 4.36, "band_gap_eV": 2.29, "gap_is_direct": false, "least_direct_gap_eV": 2.31, "density_g_per_cm3": 3.89, "volume_Å3_per_atom": 25.93, "magnetic_order": "none", "formation_energy_with_spin_orbit_eV_per_atom": -0.537, "band_gap_with_spin_orbit_eV": 2.29, "least_direct_gap_with_spin_orbit_eV": 2.31, "dimensions_of_bonding": 3, "is_polar": false, "nearest_neighbours_Å": {"B–B": 1.76, "B–Se": 1.93, "Hg–Se": 2.57, "Cs–Se": 3.63}, "neighbours": {"Cs1": "9 Se at 3.81 to 4.06 Å and 2 B at 3.86 and 4.05 Å [1 more Se at 4.59 Å]", "Cs2": "9 Se at 3.63 to 3.96 Å and 2 B at 3.97 and 4.02 Å [3 more B at 4.62 to 4.75 Å]", "Hg": "4 Se (3 at 2.57 to 2.65 and 1 at 3.36 Å) and 1 B at 3.37 Å [distorted HgSe₃ trigonal plane; 2 more B at 3.62 to 3.70 Å]", "B1, B2 and B7": "3 Se at 1.93 to 1.97 Å", "B3, B4, B5, B6, B8 and B9": "5 B at 1.76 to 1.79 Å and 1 Se at 2.00 to 2.01 Å", "Se1, Se2 and Se7": "1 B at 1.93 Å, 1 Hg at 2.57 to 2.65 Å (B–Se–Hg 96 to 107°) and 2 Cs at 3.63 to 4.06 Å", "Se3, Se4, Se5, Se8 and Se9": "2 B at 1.95 to 2.01 Å (96° apart) and 2 Cs at 3.74 to 4.00 Å", "Se6": "2 B at 1.97 and 2.01 Å (96° apart), 1 Hg at 3.36 Å and 2 Cs at 3.95 and 4.01 Å"}, "lowest_mixture_of_other_formulas": [{"formula": "Cs4B9Se9", "space_group": "P-1", "share_of_atoms": 0.524, "formation_energy_eV_per_atom": -0.723, "structure_is_from": "the Materials Project"}, {"formula": "BSe", "space_group": "C2/m", "share_of_atoms": 0.262, "formation_energy_eV_per_atom": -0.238, "structure_is_from": "our own calculations"}, {"formula": "B7Se3", "space_group": "C2/m", "share_of_atoms": 0.119, "formation_energy_eV_per_atom": -0.208, "structure_is_from": "our own calculations"}, {"formula": "HgSe", "space_group": "P3_221", "share_of_atoms": 0.095, "formation_energy_eV_per_atom": -0.261, "structure_is_from": "the Materials Project"}], "energy_above_that_mixture_meV_per_atom": -46}, "measured": ["Measured at an unlisted temperature: a = 9.860 Å, b = 10.740 Å, c = 11.078 Å, α = 99.94°, β = 90.81° and γ = 115.97° (Lindemann et al., Zeitschrift für anorganische und allgemeine Chemie, 1999; COD 1511420). The relaxed volume is 5.4% larger. In the measured cell, the relaxed fractional coordinates put every atom within 0.19 Å of its measured place.", "Measured: volume 24.61 Å³/atom (diffraction)."], "notes_on_the_results": {"notes": ["Its formula gives only the ratio of its atoms. Judged by their distances, some form B18Se18 groups.", "Its volume ends 5% larger than in the measured structure from which it began, which is beyond the usual error.", "Through its 4 Se, Hg shares an edge with 1 B, and corners with 3 B. Through its 1 to 3 Se, each B shares an edge with 0 to 1 Hg, and corners with 0 to 1 Hg and 1 to 2 B (B–Se–B 96°). That count leaves out Cs.", "The formation energy is relative to bcc Cs, solid Hg, α-rhombohedral B and trigonal Se.", "The HgSe in the mixture lies 5 meV per atom below its usual form, which is in space group F-43m (COD 9000047).", "The relaxed crystal is itself among the listed phases, one from the Materials Project, and the Materials Project or the COD lists a sample in its space group.", "No moments survive from a start with parallel spins.", "The band gap is indirect, from the zone-boundary point k = (0.5, 0, 0) to Γ. The least direct gap lies at Γ. Here k is in the reciprocal axes of the conventional cell."]}, "run_times": {"relaxation_and_ground_state": ["The learned potential PET-MAD, first guess at the structure, which DFT may not use (42 atoms): 19 s on 4 vCPUs (AMD EPYC).", "r²SCAN single point, 3 runs (42 atoms): from 12 s (8 k-points) to 35 s (48 k-points) on 16 vCPUs (AMD EPYC), summing to 68 s.", "r²SCAN relaxation (42 atoms, 12 k-points, 8 steps): 45 s on 16 vCPUs (AMD EPYC).", "r²SCAN single point with band energies, 2 runs (42 atoms, 8 k-points): 20 s (bands at 14 k-points) and 65 s (bands at 76 k-points) on 16 vCPUs (AMD EPYC).", "r²SCAN+SOC single point with band energies (42 atoms, 8 k-points, bands at 14 k-points): 62 s on 16 vCPUs (AMD EPYC).", "Together these used 71 vCPU-minutes."]}}